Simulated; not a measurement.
{"formula": "PON", "space_group": "I2_12_12_1", "property": "Seebeck coefficient against doping and temperature", "of": {"carriers": "electrons"}, "method": {"name": "Boltzmann equation at a constant relaxation time, on HSE06's bands with spin–orbit coupling, as our own script fitted them to its levels and r²SCAN's", "program": "The DFT code and BoltzTraP2 26.3.1", "known_error": "In our only tests with gaps over 1 eV in r²SCAN, on three oxides and TiCoSb, whose gaps reach 2.2 eV, it fell short of all 14 measured coefficients, typically by a third."}, "notes": ["BoltzTraP2 interpolated the bands from 210 k-points that symmetry leaves distinct, and misses further points near the edges by about 1 meV.", "Each mass is that of one parabolic band with as many electrons and the same conductivity or Seebeck coefficient.", "The values without an axis are for grains of all orientations side by side.", "While one sign of carrier conducts, the coefficient depends on how the relaxation time changes with energy, and not on its length. The second set of values has scattering in proportion to the density of states, which in doped crystals missed measurements by more, nearly always falling short, and sometimes had the wrong sign.", "Doping only moves the Fermi level in the static crystal's bands, which is crude at 10²¹ per cm³. Phonon drag and polarons are left out, and whether the crystal can be so doped or so heated isn't calculated.", "The remaining notes are on the crystal's structure and ground state.", "The gap in r²SCAN is typically 20 to 30% too narrow, by our tests."], "caution": "Some of these results are doubtful; see the notes after them.", "structure": {"cell": {"a": 4.449, "b": 4.777, "c": 7.024}, "sites": [["P", "4c", 0, 0.25, 0.1391], ["O", "4b", 0.25, 0.3749, 0], ["N", "4a", 0.144, 0, 0.25]], "relaxed_in": "r²SCAN", "starting_structure": "a calculated one from the Materials Project"}, "values": {"net_doping_per_cm3": [1e+18, 1e+19, 1e+20, 1e+21], "seebeck_coefficient_microvolt_per_K": {"300 K": [-489, -298, -150, -52], "600 K": [-625, -429, -245, -100], "900 K": [-696, -499, -306, -139]}, "seebeck_coefficient_with_scattering_by_density_of_states_microvolt_per_K": {"300 K": [-402, -210, -62, -17], "600 K": [-517, -321, -145, -41], "900 K": [-592, -395, -207, -69]}, "seebeck_coefficient_by_axis_microvolt_per_K": {"a": {"300 K": [-489, -298, -149, -54], "600 K": [-627, -430, -247, -104], "900 K": [-701, -503, -310, -145]}, "b": {"300 K": [-487, -296, -149, -46], "600 K": [-620, -424, -239, -89], "900 K": [-688, -490, -297, -130]}, "c": {"300 K": [-491, -300, -150, -56], "600 K": [-629, -432, -248, -105], "900 K": [-701, -504, -311, -143]}}, "conductivity_over_relaxation_time_1e18_per_ohm_m_s": {"300 K": [0.035, 0.35, 3.3, 28], "600 K": [0.032, 0.32, 3.1, 26], "900 K": [0.028, 0.28, 2.8, 24]}, "conductivity_over_relaxation_time_by_axis_1e18_per_ohm_m_s": {"a": {"300 K": [0.033, 0.32, 3.1, 26], "600 K": [0.03, 0.29, 2.9, 25], "900 K": [0.027, 0.27, 2.6, 24]}, "b": {"300 K": [0.038, 0.38, 3.6, 29], "600 K": [0.034, 0.34, 3.3, 26], "900 K": [0.029, 0.29, 2.8, 24]}, "c": {"300 K": [0.035, 0.35, 3.3, 29], "600 K": [0.032, 0.32, 3.1, 28], "900 K": [0.029, 0.29, 2.9, 26]}}, "fermi_level_above_the_conduction_band_bottom_eV": {"300 K": [-0.08, -0.01, 0.08, 0.25], "600 K": [-0.22, -0.1, 0.03, 0.23], "900 K": [-0.4, -0.22, -0.04, 0.2]}, "conductivity_mass_in_electron_masses": {"300 K": [0.8, 0.81, 0.84, 1.0], "600 K": [0.89, 0.89, 0.91, 1.1], "900 K": [0.99, 0.99, 1.0, 1.2]}, "seebeck_mass_in_electron_masses": {"300 K": [0.97, 1.0, 1.3, 1.7], "600 K": [1.4, 1.4, 1.5, 1.8], "900 K": [1.6, 1.6, 1.7, 1.8]}, "highest_power_factor_over_relaxation_time_1e10_W_per_m_K2_s": {"300 K": 9.3, "600 K": 27, "900 K": 47}, "doping_at_that_power_factor_per_cm3": {"300 K": 3e+20, "600 K": 6e+20, "900 K": 1e+21}, "seebeck_coefficient_at_that_power_factor_microvolt_per_K": {"300 K": -95, "600 K": -126, "900 K": -139}, "with_a_coefficient_of_at_least_100_microvolt_per_K": {"highest_power_factor_over_relaxation_time_1e10_W_per_m_K2_s": {"300 K": 9.3}, "doping_at_that_power_factor_per_cm3": {"300 K": 3e+20}, "seebeck_coefficient_at_that_power_factor_microvolt_per_K": {"300 K": -102}}, "gap_of_these_bands_eV": 6.74}, "ground_state": {"method": "r²SCAN", "program": "dft", "energy_above_hull_meV_per_atom": 0, "magnetic_order": "none"}, "notes_on_the_results": {"notes": ["The bands are r²SCAN's, corrected by a fit to HSE06's own levels at 66 k-points. Near the edges the fit misses a point that is left out of it by about 2 meV, on average.", "The bands have a gap of 6.74 eV, against a gap of 5.81 eV in r²SCAN with spin–orbit coupling.", "Within 0.3 eV of their bottom, the conduction bands have minima at Γ (one valley), at a point near k = (0, 0.48, 0) (2 valleys, in one spin–orbit branch, 0.07 eV higher), at a point near k = (0, 0.49, 0.01) (2 valleys, in one spin–orbit branch, 0.09 eV higher) and at Γ (one valley, 0.30 eV higher). Here k is in the reciprocal axes of the conventional cell. Valleys with a barrier of under 15 meV between them count as one. Where the coupling parts the spins, a valley that is named for a point may lie beside it.", "The highest power factor is sought among the dopings of 10¹⁷ to 10²¹ per cm³ that give the coefficient the carriers' own sign, and leave the Fermi level within 0.5 eV of the gap. At 900 K it is still rising at one of those limits. At 300 K its coefficient is under 100 μV/K in size, so the carriers' own conduction of heat would leave a poor thermoelectric."]}, "run_times": {"this_property": ["r²SCAN+SOC single point with band energies, 2 runs (6 atoms, 5×5×5 k-mesh): 9 s (bands at 102 k-points) and 11 s (bands at 141 k-points) on 16 vCPUs (AMD EPYC).", "r²SCAN+SOC single point with band energies, 3 runs (6 atoms, 5×5×5 k-mesh): from 7 s (bands at 3 k-points) to 10 s (bands at 18 k-points) on 4 vCPUs, summing to 25 s.", "Gaussian-process model of a hybrid's correction to the bands, 3 runs: 1 s each on 4 vCPUs (AMD EPYC), summing to 3 s.", "HSE06+SOC single point with band energies, 2 runs (6 atoms, 75 k-points, light settings): 25 s (bands at 20 k-points) and 35 s (bands at 28 k-points) on 16 vCPUs (AMD EPYC).", "BoltzTraP2, band interpolation and Boltzmann transport (6 atoms, 8 bands, 210 irreducible k-points): 8 s on 4 vCPUs (AMD EPYC).", "BoltzTraP2, band interpolation and search for valleys (6 atoms, 8 bands, 210 irreducible k-points): 4 s on 4 vCPUs (AMD EPYC).", "Together these used 24 vCPU-minutes."]}}